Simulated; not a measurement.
{"formula": "ZnS", "space_group": "P6_3mc", "property": "large polarons", "method": {"name": "r²SCAN, by Fröhlich's model and Feynman's solution of it, from the band masses, the Born charges and the vibrations at Γ", "program": "dft", "known_error": "In our tests on six simple semiconductors and halides, the electrons' coupling lay within 20% of the value that follows from measurements in five (listed by Devreese, arXiv:cond-mat/0004497) and was half of it in CuCl (whose measured phonon we took from memory), and holes, edges of d or f bands and compounds of Pb, Bi or Po weren't tested."}, "notes": ["Masses are in electron masses, at the polar phonons' energy from each band edge, and α is the Fröhlich coupling. The model leaves out short-range forces, which can trap a carrier whatever its α.", "The remaining notes are on the crystal's structure and ground state.", "The gap in r²SCAN is typically 20 to 30% too narrow, by our tests."], "structure": {"cell": {"a": 3.809, "c": 12.466}, "sites": [["Zn", "2a", 0, 0, 0], ["Zn", "2b", "1/3", "2/3", 0.25], ["S", "2a", 0, 0, 0.1871], ["S", "2b", "1/3", "2/3", 0.4375]], "relaxed_in": "r²SCAN", "starting_structure": "a measured one from the Crystallography Open Database"}, "values": {"electron_frohlich_coupling": 0.532, "electron_polaron_binding_meV": 23, "electron_polaron_mass_m_e": 0.22, "hole_frohlich_coupling": 1.1, "hole_polaron_binding_meV": 47, "hole_polaron_mass_m_e": 1.4, "mean_longitudinal_polar_phonon_meV": 42}, "ground_state": {"method": "r²SCAN", "program": "dft", "energy_above_hull_meV_per_atom": 0, "magnetic_order": "none"}, "notes_on_the_results": {"notes": ["ε∞ is 5.41 and ε₀ is 8.47, and 1/ε∞ − 1/ε₀, as a mean over directions, is 0.0667. The longitudinal polar modes that screen most lie at about 42 meV.", "Electrons, at Γ: the conductivity mass is 0.20, and α uses ⟨√m⟩² = 0.20. Summed over the polar modes, α is 0.53, and with a mean phonon of 42 meV the length √(ħ/2mω) is 21.3 Å. The polaron is bound by 22.7 meV, and its mass is 0.22.", "Holes, at Γ: the conductivity mass is 1.1, and α uses ⟨√m⟩² = 0.85, over 2 bands. Summed over the polar modes, α is 1.10, and with a mean phonon of 42 meV the length √(ħ/2mω) is 10.3 Å. The polaron is bound by 47.4 meV, and its mass is 1.4. By direction and band, the masses run from about 0.26 to 1.6 or more, so one mass stands for them only roughly.", "Each band within 0.12 eV of an edge is calculated out to 0.4 Å⁻¹ from it, and interpolated smoothly between the calculated directions. The conductivity mass is from the carriers' mean squared speed in those bands, by Boltzmann's weights. Their kT is set to two fifths of the phonons' energy, so that a parabolic band's current would be carried at that energy.", "For the coupling and the range of masses, a band is taken as a parabola in each direction, which understates α and the polaron's mass where it flattens further out. Where it doesn't reach the phonons' energy, the parabola is fitted where it comes nearest to that, and is rough. In the coupling, a split-off band counts by its Boltzmann factor at 300 K, or is left out if it's over 0.04 eV away and flat in some direction. A polaron's mass is the conductivity mass times the factor that Feynman's whole solution gives for the ellipsoid that best fits its band."]}, "run_times": {"this_property": ["r²SCAN DFPT Γ-point phonons, permittivity and Born charges with their ground state (8 atoms, 147 k-points, 256-point k-mesh for the field's response in a reduced basis): 50 s on 16 vCPUs (AMD EPYC).", "r²SCAN single point with band energies (8 atoms, 72 k-points, bands at 42 k-points): 7 s on 4 vCPUs (AMD EPYC).", "Together these used 14 vCPU-minutes."]}}